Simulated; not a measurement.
{"formula": "La6ZnGa3", "space_group": "P2_1/m", "property": "orbital make-up of the electronic states", "method": {"name": "r²SCAN, with Löwdin's projections of the states", "program": "our DFT code", "known_error": "In our tests on 61 crystals, our DFT code and VASP agreed within 0.05 eV on a centre and 1 point on a share nine times in ten, but another choice of orbitals often changes a share by 10 to 60% of itself, and typically moves a centre by 0.1 eV, or by 0.3 for an early metal's d and 0.7 for a metal's p."}, "notes": ["Our DFT code projects the states on free atoms' orbitals, made orthogonal by Löwdin's method, and our own script averages over energy, so counts and shares are approximate.", "A shell's centre is the mean energy of the middle 80% of its filled states, over all its element's atoms, and its marks are the means around their 10% and 90% points. Its count includes its share of the bonds, so a formally empty shell has one too.", "In our tests against measurement (in arXiv:1505.05245 and arXiv:2007.11150), r²SCAN put the d states of Zn and Cd 1.6 to 3.2 eV too high.", "Energies are from the Fermi level, and states are counted down to −12 eV, or −17 for La 5d, Zn 3d, Ga 4s and Ga 4p. A shell may have gaps between its marks, so its centre is a mean and needn't be a level. Weight in a distant band can pull a mark far out, and the centre too.", "Densities of states are of both spins, and are converged to about 5%, except beside narrow peaks and in dips. Those at the Fermi level are averaged over about 0.1 eV, so beside a steep edge they take in its tail.", "The rest of the states lies in shells that aren't named, such as most elements' outer s, or in no orbital, as between the atoms. Most metals' empty p shells aren't projected on, so their neighbours' counts and shares take in part of that weight.", "The d shell of La is wide enough to take in part of the neighbours' states, so its weight in the filled states and at the Fermi level can be too high.", "The f shell of La is empty in the free atom, so its count is mixed in from other states, and its weight in the filled states and at the Fermi level depends much on the projection."], "values": {"filled_shells": {"La 5d": {"electrons_per_atom": 2.3, "centre_eV": -1.5, "lower_mark_eV": -5.0, "upper_mark_eV": -0.3}, "La 4f": {"electrons_per_atom": 0.2, "centre_eV": -0.92, "lower_mark_eV": -3.2, "upper_mark_eV": -0.2}, "Zn 3d": {"electrons_per_atom": 9.9, "centre_eV": -7.11, "lower_mark_eV": -7.2, "upper_mark_eV": -7.1}, "Ga 4s": {"electrons_per_atom": 1.2, "centre_eV": -5.88, "lower_mark_eV": -6.6, "upper_mark_eV": -4.5}, "Ga 4p": {"electrons_per_atom": 2.0, "centre_eV": -1.44, "lower_mark_eV": -2.7, "upper_mark_eV": -0.5}}, "states_at_the_fermi_level_per_eV_per_atom": 0.76, "mean_states_per_eV_per_atom_in_ranges_from_the_fermi_level": {"−1.5 to 0 eV": 0.88, "−0.3 to 0 eV": 0.76, "0 to 0.3 eV": 0.81, "0 to 1.5 eV": 1.17}, "shares_at_the_fermi_level_percent": {"La 5d": 67, "Ga 4p": 15, "La 4f": 9, "Ga 4s": 1, "the rest": 9}, "states_at_the_fermi_level_per_eV_per_atom_of_its_element": {"La 5d": 0.85, "La 4f": 0.11, "Zn 3d": 0.012, "Ga 4s": 0.024, "Ga 4p": 0.37}}, "structure": {"cell": {"a": 9.547, "b": 5.249, "c": 11.786, "beta": 106.32}, "sites": [["La", "2e", 0.021, 0.25, 0.4059], ["La", "2e", 0.2475, 0.25, 0.9953], ["La", "2e", 0.3836, 0.25, 0.3547], ["La", "2e", 0.3947, 0.25, 0.6178], ["La", "2e", 0.6549, 0.25, 0.1718], ["La", "2e", 0.8514, 0.25, 0.8238], ["Zn", "2e", 0.5494, 0.25, 0.8855], ["Ga", "2e", 0.1316, 0.25, 0.7189], ["Ga", "2e", 0.7279, 0.25, 0.5328], ["Ga", "2e", 0.9656, 0.25, 0.1155]], "relaxed_in": "r²SCAN", "starting_structure": "a calculated one from the Alexandria database"}, "ground_state": {"method": "r²SCAN", "program": "our DFT code", "energy_above_hull_meV_per_atom": 59, "magnetic_order": "none"}, "notes_on_the_results": {"notes": ["Within 1.5 eV of the Fermi level the density of states, per eV and atom and averaged over about 0.1 eV, is highest (1.93) at the upper end of that range. Within 1.5 eV of the Fermi level it is lowest (0.69) at −0.10 eV."]}, "run_times": {"this_property": ["Our DFT code, r²SCAN single point with density of states (20 atoms, 112 k-points, 546-point k-mesh for the density of states): 2.8 min on 16 vCPUs (AMD EPYC)."]}}